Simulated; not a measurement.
{"formula": "SrAt2·2H2O", "space_group": "C2/c", "property": "relaxed structure and formation energy", "method": {"name": "r²SCAN", "program": "our DFT code", "known_error": "On compounds other than oxides and halides in our tests, it missed measured formation enthalpies by 0.06 eV per atom and volumes by 1.6% on average."}, "notes": ["The values with spin–orbit coupling rest on a further run, with no atom moved. All the others leave it out. In our tests on six compounds, our DFT code and VASP differed by 0.01 eV per atom on average in the coupling's effect on the formation energy.", "The hull is built from a list of measured and predicted phases of these elements, in the same method. Most of those were relaxed by a learned potential and then loosely by DFT, which in a few left the potential's cell as it was.", "The formation energy leaves out zero-point energy, which matters with so much hydrogen.", "A label such as H1 counts that element's sites, in the structure's order.", "Our list of phases has no other structure of this formula, so none was compared.", "Nearly all the compounds of At from which the hull is built are copies of like elements' compounds, so a missing competing phase is likelier than usual.", "Spin–orbit coupling, left out unless a result names it, is strong in At. In our r²SCAN tests it raised four astatides' formation energies by 0.2 eV per At atom, lowered KAtF₄'s by as much, and narrowed the astatides' gaps by up to 0.9 eV.", "Astatine has no stable isotope, so this crystal is radioactive.", "The gap in r²SCAN is typically 20 to 30% too narrow, by our tests.", "With spin–orbit coupling a gap in r²SCAN is usually too narrow, so it needn't be nearer the real one than the gap without."], "values": {"formation_energy_eV_per_atom": -1.285, "energy_above_hull_meV_per_atom": 0, "band_gap_eV": 2.75, "gap_is_direct": false, "least_direct_gap_eV": 2.85, "density_g_per_cm3": 5.43, "volume_Å3_per_atom": 18.46, "magnetic_order": "none", "formation_energy_with_spin_orbit_eV_per_atom": -1.237, "band_gap_with_spin_orbit_eV": 2.09, "least_direct_gap_with_spin_orbit_eV": 2.2, "dimensions_of_bonding": 3, "is_polar": false, "nearest_neighbours_Å": {"O–H": 0.98, "Sr–O": 2.71, "H–At": 2.73}, "neighbours": {"Sr": "4 O (2 at 2.71 and 2 at 2.72 Å) and 6 At (2 at 3.61, 2 at 3.75 and 2 at 3.86 Å)", "O": "2 H at 0.98 Å (103° apart) and 2 Sr at 2.71 and 2.72 Å (Sr–O–Sr 109°)", "H1": "1 O at 0.98 Å", "H2": "1 O at 0.98 Å", "At": "2 H at 2.73 and 2.75 Å (63° apart) and 3 Sr (1 at 3.61, 1 at 3.75 and 1 at 3.86 Å)"}, "lowest_mixture_of_other_formulas": [{"formula": "SrAt2·H2O", "space_group": "Pnma", "share_of_atoms": 0.667, "formation_energy_eV_per_atom": -1.404, "structure_is_by_analogy": true}, {"formula": "H2O", "space_group": "Cmc2_1", "share_of_atoms": 0.333, "formation_energy_eV_per_atom": -1.045, "structure_is_from": "the Materials Project"}], "energy_above_that_mixture_meV_per_atom": -1}, "structure": {"cell": {"a": 11.154, "b": 7.576, "c": 8.418, "beta": 110.93}, "sites": [["Sr", "4e", 0, 0.0906, 0.25], ["O", "8f", 0.0078, 0.1971, 0.947], ["H", "8f", 0.0652, 0.2739, 0.6124], ["H", "8f", 0.0824, 0.2717, 0.9602], ["At", "8f", 0.2039, 0.4763, 0.3411]], "relaxed_in": "r²SCAN", "before_relaxation": {"source": "a guess, made by putting other elements into a known structure and scaling its cell", "space_group": "C2/c", "cell": {"a": 10.846, "b": 7.477, "c": 8.591, "beta": 110.96}, "sites": [["Sr", "4e", 0, 0.0957, 0.25], ["O", "8f", 0.0044, 0.2179, 0.9448], ["H", "8f", 0.0736, 0.287, 0.6133], ["H", "8f", 0.0764, 0.2962, 0.9481], ["At", "8f", 0.2082, 0.482, 0.3508]]}}, "notes_on_the_results": {"notes": ["DFT reaches this structure both by itself and after a learned potential has taken the relaxation's first steps. No distortion of lower symmetry was looked for, except any that an order of spins or orbitals brings, so the crystal may be unstable against one.", "Through its 4 O, Sr shares edges with 2 Sr. That count leaves out At.", "The formation energy is relative to fcc Sr (ferromagnetic in r²SCAN, unlike the real metal; the moments lower that metal by about 8 meV per Sr atom), O₂ molecules, H₂ molecules and solid At₂ (a calculated form, as the solid has never been made).", "No moments survive from a start with parallel spins.", "The band gap is indirect, from the zone-boundary point k = (1, 0, 0) to Γ. The least direct gap lies at Γ. Here k is in the reciprocal axes of the conventional cell."]}, "run_times": {"relaxation_and_ground_state": ["The learned potential PET-MAD, first guess at the structure, which DFT may not use (18 atoms): 10 s on 4 vCPUs (Intel Xeon).", "Our DFT code, r²SCAN single point, 3 runs (18 atoms): from 15 s (18 k-points) to 73 s (30 k-points, spin-polarised) on 4 vCPUs (Intel Xeon), summing to 2.6 min.", "Our DFT code, r²SCAN single point (18 atoms, 144 k-points): 14 s on 16 vCPUs (Intel Xeon).", "Our DFT code, r²SCAN relaxation (18 atoms, 30 k-points, 17 steps): 77 s on 16 vCPUs (Intel Xeon).", "Our DFT code, r²SCAN relaxation (18 atoms, 18 k-points, 9 steps): 86 s on 4 vCPUs (Intel Xeon).", "Our DFT code, r²SCAN single point with band energies (18 atoms, 30 k-points, bands at 75 k-points): 12 s on 16 vCPUs (Intel Xeon).", "Our DFT code, r²SCAN single point with band energies (18 atoms, 30 k-points, bands at 10 k-points): 11 s on 4 vCPUs (AMD EPYC).", "Our DFT code, r²SCAN+SOC single point with band energies, 2 runs (18 atoms, 18 k-points): 44 s (bands at 10 k-points) and 5.0 min (with a search for the band edges over many further k-points) on 16 vCPUs (Intel Xeon).", "Together these used 2.3 vCPU-hours."]}}